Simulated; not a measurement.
{"formula": "Y5Si3", "space_group": "P6_3/mcm", "property": "relaxed structure and ground state", "method": {"name": "SCAN", "program": "VASP 6.6.1", "in_general": "The crystal is relaxed with density functional theory in VASP, a plane-wave PAW code, using SCAN, a meta-GGA functional, with spin. DFT starts from a learned potential's guess (PET-MAD or PET-OMat) where that lies near the starting structure, and from the starting structure too where the guess goes far. A few collinear magnetic orders are tried wherever a moment survives, and the relaxation keeps the starting symmetry unless such an order lowers it. All this is at 0 K, for perfectly ordered crystals, without zero-point energy, spin–orbit coupling, a Hubbard U or long-range dispersion forces. VASP gives the energies, forces and stresses, and our own optimiser moves the atoms and the cell, with the stress corrected for the finite cutoff."}, "values": {"volume_Å3_per_atom": 24.66, "density_g_per_cm3": 4.45, "formation_energy_eV_per_atom": -0.773, "band_gap_eV": 0.0, "magnetic_order": "none"}, "structure": {"cell": {"a": 8.446, "c": 6.385}, "sites": [["Y", "4d", "1/3", "2/3", 0], ["Y", "6g", 0.2436, 0, 0.25], ["Si", "6g", 0.6058, 0, 0.25]], "relaxed_in": "SCAN", "starting_structure": "a calculated one from the Materials Project", "before_relaxation": {"space_group": "P6_3/mcm", "cell": {"a": 8.453, "c": 6.401}, "sites": [["Y", "4d", "1/3", "2/3", 0], ["Y", "6g", 0.2434, 0, 0.25], ["Si", "6g", 0.6061, 0, 0.25]]}}, "notes_on_the_results": {"notes": ["Relaxed Y₅Si₃: space group P6_3/mcm, 16 atoms in the primitive cell, 24.66 Å³ per atom, 4.45 g/cm³", "Neighbours: Y1 has 6 Si at 3.05 Å and 8 Y (2 at 3.19 and 6 at 3.63 Å). Y2 has 5 Si (2 at 2.91, 1 at 3.06 and 2 at 3.44 Å) and 6 Y (2 at 3.56 and 4 at 3.63 Å). Si has 9 Y (7 at 2.91 to 3.06 and 2 at 3.44 Å). The shortest Si–Si distance is 3.66 Å.", "Formation energy: −0.773 eV per atom, from hcp Y (space group P6_3/mmc, ferromagnetic in SCAN, unlike the real metal) and Si (space group Fd-3m).", "Magnetism: no moments. No lower state came from starting with parallel spins.", "Band gap (SCAN): none, so it is a metal. The density of states at the Fermi level, averaged over about 0.1 eV, is 0.52 per eV per atom."]}, "run_times": {"this_calculation": ["VASP, SCAN single point, 3 runs (16 atoms, light settings): from 2.6 min (80 k-points) to 10 min (80 k-points, spin-polarised) on 4 vCPUs (Intel Xeon), summing to 18 min.", "VASP, SCAN single point (16 atoms, 175 k-points): 3.3 min on 16 vCPUs (AMD EPYC).", "The learned potential PET-OMat, finite-difference Hessian to precondition DFT's relaxation (16 atoms): 11 s on 4 vCPUs (AMD EPYC).", "VASP, SCAN relaxation (16 atoms, 80 k-points, 3 steps): 6.6 min on 16 vCPUs (AMD EPYC).", "VASP, SCAN single point with band energies (16 atoms, 150 k-points, bands at 64 k-points): 9.4 min on 16 vCPUs (Intel Xeon).", "Together these used 6.4 vCPU-hours."]}}